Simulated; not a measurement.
{"formula": "Ti4ZnC2As", "space_group": "P-6m2", "property": "relaxed structure and formation energy", "method": {"name": "r²SCAN", "program": "dft", "known_error": "On alloys and other crystals with few anions or none in our tests, it missed measured formation enthalpies by 0.05 eV per atom and volumes by 1.5% on average. Its competing phases and elements may have used any of our builds. Put on one zero, their energies agreed within 0.13 meV per atom in nine of ten, but about one magnetic run in fifty ended in another state."}, "notes": ["A learned potential took the relaxation's first steps, and DFT finished it. No distortion of lower symmetry was looked for, except any that an order of spins or orbitals brings, so the crystal may be unstable against one.", "The hull is built from a list of measured and predicted phases of these elements, in the same method. Most of those were relaxed by a learned potential and then loosely by DFT, which in a few left the potential's cell as it was.", "In our tests the cohesive energies of 22 transition metals missed by 0.4 eV per atom on average, and a compound carries its elements' errors in proportion.", "The states at the Fermi level are averaged over about 0.1 eV.", "A label such as Ti1 counts that element's sites, in the structure's order.", "Our list of phases has no other structure of this formula, so none was compared."], "structure": {"cell": {"a": 3.117, "c": 12.841}, "sites": [["Ti", "2g", 0, 0, 0.3507], ["Ti", "2h", "1/3", "2/3", 0.173], ["Zn", "1a", 0, 0, 0], ["C", "2i", "2/3", "1/3", 0.2603], ["As", "1d", "1/3", "2/3", 0.5]], "relaxed_in": "r²SCAN", "before_relaxation": {"source": "a calculated one from the Open Quantum Materials Database", "space_group": "P-6m2", "cell": {"a": 3.113, "c": 12.984}, "sites": [["Ti", "2g", 0, 0, 0.3485], ["Ti", "2h", "1/3", "2/3", 0.1722], ["Zn", "1a", 0, 0, 0], ["C", "2i", "2/3", "1/3", 0.2588], ["As", "1d", "1/3", "2/3", 0.5]]}}, "values": {"formation_energy_eV_per_atom": -0.797, "energy_above_hull_meV_per_atom": 104, "cohesive_energy_eV_per_atom": 5.59, "band_gap_eV": 0.0, "states_at_fermi_level_per_eV_per_atom": 0.71, "unenhanced_sommerfeld_coefficient_mJ_per_K2_per_mol_of_atoms": 1.68, "density_g_per_cm3": 5.47, "volume_Å3_per_atom": 13.5, "magnetic_order": "none", "dimensions_of_bonding": 3, "is_polar": false, "nearest_neighbours_Å": {"Ti–C": 2.12, "Ti–As": 2.63, "Ti–Zn": 2.86}, "neighbours": {"Ti1": "3 C at 2.14 Å, 3 As at 2.63 Å and 9 Ti (3 at 2.91 and 6 at 3.12 Å) [TiC₃As₃ octahedron, angles 73 to 96°]", "Ti2": "3 C at 2.12 Å, 3 Zn at 2.86 Å and 9 Ti (3 at 2.91 and 6 at 3.12 Å)", "Zn": "6 Ti at 2.86 Å and 6 Zn at 3.12 Å [anticuboctahedron]", "C": "6 Ti (3 at 2.12 and 3 at 2.14 Å)", "As": "6 Ti at 2.63 Å and 6 As at 3.12 Å"}, "lowest_mixture_of_other_formulas": [{"formula": "Ti6C4As", "space_group": "Cmcm", "share_of_atoms": 0.487, "formation_energy_eV_per_atom": -1.027, "structure_is_from": "Alexandria"}, {"formula": "Ti3CAs", "space_group": "Cmcm", "share_of_atoms": 0.365, "formation_energy_eV_per_atom": -1.031, "structure_is_from": "Alexandria"}, {"formula": "TiZn16", "space_group": "Cmcm", "share_of_atoms": 0.133, "formation_energy_eV_per_atom": -0.068, "structure_is_from": "the Materials Project"}, {"formula": "TiAs", "space_group": "P6_3/mmc", "share_of_atoms": 0.016, "formation_energy_eV_per_atom": -1.06, "structure_is_from": "the Materials Project"}], "energy_above_that_mixture_meV_per_atom": 104}, "notes_on_the_results": {"notes": ["Through its 3 C and 3 As, Ti1 shares a face with 1 Ti, edges with 9 Ti, and corners with 9 Ti (Ti–C/As–Ti 140 to 179°). Through its 3 C, Ti2 shares edges with 3 Ti, and corners with 9 Ti (Ti–C–Ti 95 to 179°). That count leaves out Zn.", "The formation energy is relative to ω-Ti (lower in r²SCAN than its usual form), hcp Zn, graphite and black As (not its usual form).", "No lower state came from starting with parallel or opposed spins."]}, "run_times": {"relaxation_and_ground_state": ["The learned potential PET-MAD, first guess at the structure, which DFT may not use (8 atoms): 12 s on 4 vCPUs (Intel Xeon).", "r²SCAN single point, 10 runs (8 atoms): from 5 s (363 k-points, light settings) to 31 s (363 k-points, spin-polarised, light settings) on 4 vCPUs (Intel Xeon), summing to 3.2 min.", "r²SCAN single point, 2 runs (16 atoms, 216 k-points, spin-polarised, light settings): 8 to 10 s each on 16 vCPUs (AMD EPYC).", "r²SCAN relaxation (8 atoms, 432 k-points, 6 steps): 19 s on 4 vCPUs (Intel Xeon).", "r²SCAN single point with band energies (8 atoms, 507 k-points, bands at 164 k-points): 24 s on 4 vCPUs (Intel Xeon).", "Together these used 21 vCPU-minutes."]}}